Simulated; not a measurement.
{"formula": "Hg11Ga4P4Cl16", "space_group": "C2/m", "property": "Bader charges", "method": {"name": "r²SCAN+rVV10, with Bader's analysis of the density", "program": "our DFT code", "known_error": "In our tests on over 100 crystals, our DFT code's and VASP's mean charges of an element differed by 0.01 e in the median, and by about 0.3 e at most, in perchlorates, where our DFT code's match a calculation with all the electrons."}, "notes": ["Sites are numbered by element in the order of the structure's list, and are given only where an element's atoms differ by 0.05 e or more.", "A Bader charge is not an oxidation state: in a salt it's usually smaller, and in an alloy it also counts how the atoms share the space.", "Our own script averages the atoms' charges, and gives any maximum of the density on a bond between two like atoms of a non-metal or metalloid to those atoms.", "The values leave out spin–orbit coupling.", "The remaining notes are on the crystal's structure and ground state.", "The gap in r²SCAN+rVV10 is typically 20 to 30% too narrow, by our tests."], "caution": "The crystal's structure or ground state is in some doubt; see the notes after the results.", "values": {"mean_charges_e": {"Hg": 0.34, "Ga": 1.64, "P": -0.14, "Cl": -0.61}, "charges_of_unlike_sites_e": {"Hg1": 0.3, "Hg2": 0.3, "Hg3": 0.36, "Hg4": 0.35, "Hg5": 0.36}, "mean_basin_volumes_Å3": {"Hg": 29.5, "Ga": 10.8, "P": 21.1, "Cl": 32.9}}, "structure": {"cell": {"a": 12.682, "b": 7.288, "c": 22.267, "beta": 102.16}, "sites": [["Hg", "2a", 0, 0, 0], ["Hg", "4i", 0.0058, 0, 0.1176], ["Hg", "4i", 0.2044, 0, 0.2844], ["Hg", "4i", 0.4611, 0, 0.4417], ["Hg", "8j", -0.0454, 0.2508, 0.279], ["Ga", "4i", 0.2522, 0, 0.6143], ["Ga", "4i", 0.3183, 0, 0.1156], ["P", "4i", 0.0219, 0, 0.2306], ["P", "4i", 0.3914, 0, 0.3309], ["Cl", "4i", 0.0778, 0, 0.5824], ["Cl", "4i", 0.2883, 0, 0.7154], ["Cl", "4i", 0.2812, 0, 0.0168], ["Cl", "4i", 0.5071, 0, 0.8466], ["Cl", "8j", 0.2483, 0.2592, 0.8457], ["Cl", "8j", 0.1745, 0.253, 0.4147]], "relaxed_in": "r²SCAN+rVV10", "starting_structure": "a measured one from the Crystallography Open Database"}, "ground_state": {"method": "r²SCAN+rVV10", "program": "our DFT code", "energy_above_hull_meV_per_atom": 0, "magnetic_order": "none"}, "notes_on_the_results": {"notes": ["The basins leave out 3% of the cell, where the density is under 0.001 electrons per bohr³.", "The remaining notes are on the crystal's structure and ground state.", "The crystal's relaxation moved far from the starting structure."]}, "run_times": {"this_property": ["Our DFT code, r²SCAN+rVV10 single point with Bader charges (35 atoms, 50 k-points): 46 s on 16 vCPUs (AMD EPYC)."]}}